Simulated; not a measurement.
{"formula": "Y4NiIr2", "space_group": "R-3m", "property": "Bader charges", "method": {"name": "r²SCAN, with Bader's analysis of the density", "program": "our DFT code", "known_error": "In our tests on over 100 crystals, our DFT code's and VASP's mean charges of an element differed by 0.01 e in the median, and by about 0.3 e at most, in perchlorates, where our DFT code's match a calculation with all the electrons."}, "notes": ["A Bader charge is not an oxidation state: in a salt it's usually smaller, and in an alloy it also counts how the atoms share the space.", "Our own script averages the atoms' charges, and gives any maximum of the density on a bond between two like atoms of a non-metal or metalloid to those atoms.", "Electrons between the atoms, as in an electride, count as an atom's unless the density has a maximum there.", "The values leave out spin–orbit coupling."], "values": {"mean_charges_e": {"Y": 1.56, "Ni": -1.07, "Ir": -2.58}, "mean_basin_volumes_Å3": {"Y": 16.1, "Ni": 20.1, "Ir": 35.5}}, "structure": {"cell": {"a": 4.789, "c": 23.509}, "sites": [["Y", "6c", 0, 0, 0.1255], ["Y", "6c", 0, 0, 0.3761], ["Ni", "3a", 0, 0, 0], ["Ir", "6c", 0, 0, 0.2511]], "relaxed_in": "r²SCAN", "starting_structure": "a calculated one from the Alexandria database"}, "ground_state": {"method": "r²SCAN", "program": "our DFT code", "energy_above_hull_meV_per_atom": 12, "magnetic_order": "none"}, "run_times": {"this_property": ["Our DFT code, r²SCAN single point with Bader charges (7 atoms, 784 k-points): 23 s on 4 vCPUs (AMD EPYC)."]}}